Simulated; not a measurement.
{"subject": "Segregation of Li to the coincidence interface of Cu(111) with N-terminated TiN(111)", "series": ["Guests at the coincidence interface of Cu(111) with N-terminated TiN(111), in which the guest changes", "Li at the interfaces of Cu (fcc), in which the other material or the faces that meet changes"], "method": "Plane-wave PAW r²SCAN, at a cutoff of 510 eV, with no spin–orbit coupling, zero-point energy or entropy. The periodic cell has 147 sites and one guest for every 0.66 nm² of the interface, 8.8 Å from its images. Its size is fixed, and its second interface, whose atoms are held, is 14.0 Å away across the Cu. The learned potential PET-MAD proposed forms at the interface from 19 starts. r²SCAN relaxed 4 of those forms, mostly the likeliest to be lowest. The perfect crystal, in a cell of 108 sites, was searched likewise. The starts had the guest both on sites and in holes, and an atom that it replaces goes to the perfect crystal. A guest beside a vacancy wasn't tried, and a large one may lie lower there. Nor was it tried on the sites of the TiN or inside that, where it may lie lower. Relaxations ran to 0.015 eV/Å, looser than the program's default, on 6 k-points with a Gaussian smearing of 0.25 eV. Each energy is a single point on 36 k-points, at a smearing of 0.15 eV, with a search for lower electronic states, extrapolated to no smearing. In those the program solves a few k-points and interpolates to the rest, which isn't its default, and the search's trials take a coarser mesh. The other cells' meshes are about as dense. The other methods are such single points on r²SCAN's lowest structures, scaled to their own volume of Cu: PBEsol (480 eV, lengths × 0.9964) and RPBE (480 eV, lengths × 1.0269). Neighbours are an element's atoms up to 1.25 times as far as its nearest. A segregation energy is a form's energy less that of the guest's lowest form in the perfect crystal, so a negative one means that the interface binds it. Whether the guest would dissolve or precipitate isn't tested.", "known_errors": "In our tests on 6 cases at interfaces, twice the area moved the lowest segregation energy by 0.04 eV on average (8% of the mean size, and at most 0.11 eV), and the change in the work of separation by 0.07 eV on average (8% of the mean size, and at most 0.18 eV). Harder searches on other potentials found a form over 0.05 eV lower, in the bulk or at the interface, in none of 20 random cases, and on the faces in 4 of 20. None of those tests had a compound wire or SiO2. ", "lab_check": "Too few measurements could be compared to pass or fail our segregation energies at interfaces. Against the only one, a loosely measured enthalpy at Al's interface with Al₂O₃, r²SCAN bound the guest too weakly, by 57% of the measured size.", "clean_interface": {"method": "r²SCAN", "surface_cells_of_wire_and_partner": [4, 3], "angle_between_their_shortest_lattice_vectors_deg": 30.0, "wire_strain_percent": 0, "partner_principal_strains_percent": [-2.4, -2.4], "wire_thickness_A": 14.0, "partner_thickness_A": 8.9, "wire_atoms_in_a_full_layer": 12, "wire_atoms_added_at_the_interface": 0, "wires_outer_layers": [{"atoms": 12, "spacing_from_the_partners_first_layer_A": 1.69}], "pairs_across_the_interface": {"Cu-N": {"shortest_A": 1.9, "within_2.44_A": {"pairs_per_nm2": 31.6, "mean_A": 2.13}}, "Cu-Ti": {"shortest_A": 2.81, "within_3.5_A": {"pairs_per_nm2": 27.1, "mean_A": 3.06}}}, "work_of_separation_J_m2": 2.07, "work_of_parting_one_layer_within_the_wire_J_m2": 3.47, "found_by": "learned potentials' searches over translations and the number of the wire's atoms, with the lowest forms relaxed in r²SCAN. The orientation and termination were chosen, and the interface was kept sharp."}, "in_the_perfect_crystal": [{"form": "in place of Cu", "r²SCAN": {"site_without_the_guest": {"neighbours": "12 Cu at a mean 2.53 Å", "Voronoi_volume_A3": 11.4}, "guest_to_neighbours_A": {"Cu": [2.54, 2.54, 2.54, 2.54, 2.54, 2.54, 2.54, 2.54, 2.54, 2.54, 2.54, 2.54]}, "guest_Voronoi_volume_A3": 11.5, "largest_move_of_the_host_A": 0.02, "guest_Bader_charge_e": 0.84}}], "at_the_interface": [{"form": "in place of Cu, 0.8 Å from the plane", "such_places_per_nm2": 13.55, "r²SCAN": {"site_without_the_guest": {"neighbours": "2 N at a mean 2.17 Å, 9 Cu at a mean 2.53 Å and 3 Ti at a mean 3.28 Å", "Voronoi_volume_A3": 10.9}, "guest_off_that_site_A": 0.56, "guest_to_neighbours_A": {"N": [1.98, 1.99, 2.46], "Cu": [2.46, 2.53, 2.54, 2.57, 2.58, 2.75, 2.78, 2.83, 2.94], "Ti": [2.67, 3.01, 3.02]}, "guest_Voronoi_volume_A3": 10.9, "largest_move_of_the_host_A": 0.3, "guest_Bader_charge_e": 0.86, "segregation_energy_eV": -1.12}}, {"form": "in place of Cu, 1.0 Å from the plane (the tightest site)", "such_places_per_nm2": 4.52, "r²SCAN": {"site_without_the_guest": {"neighbours": "1 N at a mean 1.90 Å and 9 Cu at a mean 2.50 Å", "Voronoi_volume_A3": 10.6}, "guest_to_neighbours_A": {"N": [1.84], "Cu": [2.5, 2.5, 2.5, 2.52, 2.52, 2.52, 2.57, 2.57, 2.57]}, "guest_Voronoi_volume_A3": 10.8, "largest_move_of_the_host_A": 0.04, "guest_Bader_charge_e": 0.84, "segregation_energy_eV": -0.38}}, {"form": "in place of Cu, 2.9 Å from the plane (the roomiest site)", "such_places_per_nm2": 4.52, "r²SCAN": {"site_without_the_guest": {"neighbours": "12 Cu at a mean 2.53 Å", "Voronoi_volume_A3": 11.5}, "guest_to_neighbours_A": {"Cu": [2.53, 2.53, 2.53, 2.53, 2.53, 2.53, 2.54, 2.54, 2.54, 2.56, 2.56, 2.56]}, "guest_Voronoi_volume_A3": 11.6, "largest_move_of_the_host_A": 0.02, "guest_Bader_charge_e": 0.84, "segregation_energy_eV": -0.03}}, {"form": "in place of Cu, 2.9 Å from the plane", "such_places_per_nm2": 13.55, "r²SCAN": {"site_without_the_guest": {"neighbours": "12 Cu at a mean 2.52 Å", "Voronoi_volume_A3": 11.4}, "guest_to_neighbours_A": {"Cu": [2.46, 2.51, 2.51, 2.52, 2.53, 2.53, 2.53, 2.54, 2.55, 2.56, 2.56, 2.58]}, "guest_Voronoi_volume_A3": 11.5, "largest_move_of_the_host_A": 0.02, "guest_Bader_charge_e": 0.84, "segregation_energy_eV": -0.01}}], "lowest_form": {"segregation_energy_eV": {"r²SCAN": -1.12, "PBEsol": -1.02, "RPBE": -1.1}, "agreement": "The methods agree on the sign. In r²SCAN, PBEsol and RPBE the interface binds the guest. They span 0.10 eV, or 9% of the largest."}, "cohesion": {"method": "The cell is parted between its two materials by 13 Å of vacuum, with a dipole correction, and relaxed. The change in the work of separation is the guest's energy on the faces less that in its lowest form at the interface (Rice and Wang's measure), so a positive one strengthens it and a negative one embrittles it. This is ideal brittle parting, with no plasticity, and it matters only as far as the guest gathers there. r²SCAN relaxed 4 of the potential's forms on the faces. The two materials stay joined at the cell's second interface.", "lab_check": "This sort missed its lab check, of the sign of a guest's effect on adhesion. With the guest in the lowest form that counted on either face, r²SCAN (in some cases r²SCAN+rVV10) had the right sign in 12 of 13 cases where it lowers a measured adhesion, and in 6 of 11 where it raises one (3 of 11 before we found values on oxides' faces unsound, and stopped counting them). With the guest kept on the wire's face those were 9 of 13 and 9 of 11. Most of the measurements are loose, and a bare face can be far more reactive than a real one.", "with_the_guest_on_the_face_of_the_wire": {"form": "added, 2.1 Å beyond the outermost plane of the face of Cu", "r²SCAN": {"guest_to_neighbours_A": {"Cu": [2.57, 2.57, 2.57]}, "largest_move_of_the_host_A": 0.04, "guest_Bader_charge_e": 0.9, "change_in_work_function_eV": -1.51, "segregation_energy_eV": -0.8}, "change_in_work_of_separation_eV_per_guest": {"r²SCAN": 0.32, "PBEsol": 0.25, "RPBE": 0.73}, "at_this_coverage": {"r²SCAN": {"J_m2": 0.08, "percent_of_the_clean_work": 3.7}}, "agreement": "The methods agree on the sign. In r²SCAN, PBEsol and RPBE it raises the work of this parting, which isn't the easiest. They span 0.48 eV, or 66% of the largest."}, "with_the_guest_on_the_face_of_the_other_material": {"form": "added, 1.3 Å beyond the outermost plane of the face of TiN", "r²SCAN": {"guest_to_neighbours_A": {"N": [2.07, 2.07, 2.07], "Ti": [2.76, 2.76, 2.76]}, "largest_move_of_the_host_A": 0.07, "guest_Bader_charge_e": 0.91, "change_in_work_function_eV": -1.93, "segregation_energy_eV": -3.04}, "change_in_work_of_separation_eV_per_guest": {"r²SCAN": -1.92, "RPBE": -1.24}, "at_this_coverage": {"r²SCAN": {"J_m2": -0.46, "percent_of_the_clean_work": -22.4}}}}, "structure": {"about": "The lowest form at the interface, relaxed in r²SCAN, in Å, from the guest outwards. The interface is normal to z.", "cell": [[7.585, 4.379, 0.0], [-7.585, 4.379, 0.0], [0.0, 0.0, 22.909]], "atoms": "Li 0.00 0.00 0.00; N 0.44 -1.46 1.27; N 0.43 1.48 1.26; Cu -2.40 0.00 -0.54; N -2.07 0.01 1.33; Cu -1.16 2.21 -0.41; Cu -1.16 -2.22 -0.42; Cu 1.35 -2.15 -0.39; Cu 1.36 2.15 -0.40; Ti 1.28 0.01 2.35; Cu 2.70 0.00 -0.51; Cu -1.07 0.74 -2.46; Cu 0.16 -1.45 -2.43; Cu 1.44 0.73 -2.46; Ti -1.24 -1.46 2.32; Ti -1.24 1.48 2.32; N 2.95 0.01 1.37; N -0.42 0.01 3.65; Cu -2.35 -1.47 -2.48; N -2.11 -2.91 1.25; N -2.10 2.92 1.26; Cu 0.17 2.90 -2.47; Cu 2.69 -1.46 -2.48; Ti 1.27 -2.91 2.34; Ti 1.27 2.93 2.33; Cu -3.68 -2.19 -0.40; Cu -3.69 2.18 -0.42; Ti -3.78 0.01 2.30; Cu -3.62 0.73 -2.48; N 2.11 -1.45 3.65; N 2.11 1.47 3.65; Cu -2.36 2.92 -2.44; Cu -1.08 -3.65 -2.47; N -0.42 -2.91 3.65; Ti 3.80 -1.46 2.32; Cu -1.04 -0.72 -4.52; Ti 3.80 1.48 2.33; N -0.42 2.93 3.65; Cu 3.99 0.74 -2.46; Cu 0.23 1.46 -4.53; Cu 1.48 -0.72 -4.52; N -2.95 -1.45 3.64; Cu -4.89 -0.01 -0.33; N -2.95 1.47 3.64; N -4.63 -1.46 1.26; N -4.63 1.47 1.25; Ti 0.41 -1.45 4.88; Ti 0.41 1.47 4.88; Cu 5.23 -0.01 -0.34; Cu -2.31 1.47 -4.53; Ti -2.11 0.01 4.87; Cu 0.23 -2.91 -4.52; Cu 2.76 1.47 -4.52; Cu -4.89 -1.46 -2.42; Ti 2.94 0.01 4.88; Cu -3.58 -0.73 -4.53; Cu -2.30 -2.92 -4.54; N 4.64 0.01 3.65; Cu -1.04 3.65 -4.53; Ti -2.11 -2.91 4.87; Ti -2.11 2.93 4.87; Cu 4.02 -0.73 -4.52; N 1.25 0.01 6.10; N -1.28 -1.45 6.10; N -1.28 1.47 6.10; N -5.47 0.01 3.64; Cu 0.27 0.01 -6.59; Cu -6.12 0.75 -2.45; Ti 6.32 0.01 2.30; Cu -4.83 1.47 -4.54; N 1.25 -2.91 6.10; Ti -4.64 -1.45 4.87; N 1.25 2.93 6.10; Ti -4.64 1.47 4.87; Cu -2.26 0.00 -6.59; Cu -1.00 -2.18 -6.58; Cu -1.00 2.19 -6.58; Cu 1.53 2.20 -6.58; Cu 1.53 -2.18 -6.58; Cu 2.79 0.01 -6.58; N -3.81 0.01 6.10; N -7.16 0.01 1.37; N 3.78 -1.45 6.10; N 3.78 1.47 6.10; Cu -7.40 0.00 -0.51; Ti -0.44 0.01 7.42; Cu -6.10 -0.72 -4.52; Cu -3.53 -2.19 -6.59; Cu -3.53 2.20 -6.59; Ti 2.08 -1.46 7.42; Ti 2.08 1.48 7.42; Ti -0.45 -2.90 7.42; Ti -0.45 2.92 7.42; Ti -2.98 -1.45 7.42; Ti -2.98 1.48 7.42; Cu -4.79 0.01 -6.59; Cu 5.32 0.00 -6.59; N -2.13 0.01 8.37; N 0.40 1.47 8.50; N 0.40 -1.45 8.51; Ti -7.17 0.01 4.87; Cu -0.95 0.74 -8.65; Ti 4.62 0.01 7.42; Cu 0.31 -1.45 -8.64; N 6.31 0.01 6.10; Cu 1.57 0.74 -8.65; N 2.93 0.01 8.37; Cu -2.22 -1.46 -8.65; Cu 0.31 2.92 -8.65; Cu 2.83 -1.46 -8.65; N -2.13 -2.91 8.50; Ti -5.50 0.01 7.42; N -2.13 2.93 8.51; Cu -3.49 0.74 -8.65; Cu -2.22 2.93 -8.64; Cu -0.96 -3.64 -8.65; Cu 4.10 0.74 -8.65; N -4.66 1.47 8.50; N -4.66 -1.45 8.51; Cu -7.32 0.01 -6.59; Cu -4.75 -1.45 -8.64; Cu 0.37 0.01 10.11; Cu -0.86 -2.20 10.11; Cu -0.85 2.22 10.11; Cu 1.68 -2.16 10.11; Cu 1.67 2.18 10.11; Cu -2.13 0.01 10.26; Cu -6.01 0.74 -8.65; Cu 2.93 0.01 10.26; Cu -0.91 -0.73 -10.70; Cu 1.60 -0.72 -10.70; Cu 0.35 1.47 -10.75; Cu -3.38 -2.16 10.11; Cu -3.38 2.18 10.11; Cu -2.17 1.48 -10.70; N -7.19 0.01 8.37; Cu 0.36 -2.90 -10.70; Cu -4.68 0.01 10.11; Cu 2.89 1.48 -10.70; Cu -3.45 -0.72 -10.70; Cu -2.18 -2.91 -10.75; Cu -0.92 3.66 -10.70; Cu 5.43 0.01 10.11; Cu 4.15 -0.73 -10.70; Cu -4.70 1.47 -10.75; Cu -5.96 -0.73 -10.70; Cu -7.19 0.01 10.26"}, "run_times": ["relaxations with the learned potential PET-MAD, which propose the guest's sites, 3 runs (108 to 147 atoms): 84 to 309 s each on 16 vCPUs (AMD EPYC).", "r²SCAN relaxation, 10 runs (108 to 147 atoms): 95 to 2,096 s each on 8 vCPUs (AMD EPYC, Intel Xeon).", "r²SCAN single point, with a search for lower electronic states, in the DFT code (108 atoms): 36 s on one H200.", "r²SCAN single point, with a search for lower electronic states, in the DFT code (108 atoms): 1,345 s on 16 vCPUs (Intel Xeon).", "PBEsol stresses of the perfect crystal, for its lattice, in the DFT code (1 atoms): 4 s on 16 vCPUs (AMD EPYC).", "PBEsol single point, with a search for lower electronic states, in the DFT code, 6 runs (108 to 148 atoms): 23 to 40 s each on one H100.", "PBEsol single point, with a search for lower electronic states, in the DFT code, 2 runs (108 to 147 atoms): 22 to 31 s each on one H200.", "RPBE stresses of the perfect crystal, for its lattice, in the DFT code (1 atoms): 5 s on 16 vCPUs (AMD EPYC).", "RPBE single point, with a search for lower electronic states, in the DFT code, 6 runs (108 to 148 atoms): 25 to 40 s each on one H100.", "r²SCAN single point, with a search for lower electronic states, in the DFT code, 9 runs (147 to 148 atoms): 46 to 84 s each on one H100.", "RPBE single point, with a search for lower electronic states, in the DFT code, 2 runs (147 atoms): 29 to 37 s each on one H200.", "r²SCAN relaxation, 3 runs (147 to 148 atoms): 18 to 27 s each on one H100.", "r²SCAN relaxation, 3 runs (147 to 148 atoms): 419 to 994 s each on 16 vCPUs (AMD EPYC 9755, Intel Xeon 6975P-C, Intel Xeon Platinum 8488C)."]}